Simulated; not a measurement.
{"formula": "NaLi3Rh2O6", "space_group": "C2/m", "property": "band gap", "method": {"name": "HSE06, without phonons or spin–orbit coupling", "program": "dft", "known_error": "In our one test on a magnet of a 4d or 5d metal HSE06's gap was about 2 eV wider than the measured one, and in 44 magnetic insulators of 3d metals it missed by 0.7 eV on average."}, "notes": ["An atomic sphere holds only a third to three quarters of a 4d or 5d ion's spin.", "Coordinates of k are in the reciprocal axes of the conventional cell.", "The remaining notes are on the crystal's structure and ground state.", "Without a U, r²SCAN can turn an insulating oxide or halide with moments into a metal.", "r²SCAN can give a metal moments that are too large, or that the real one lacks, and can choose the wrong order."], "caution": "Some of these results are doubtful; see the notes after them.", "structure": {"cell": {"a": 5.209, "b": 8.927, "c": 5.25, "beta": 110.79}, "sites": [["Na", "2a", 0, 0, 0], ["Li", "2d", 0, 0.5, 0.5], ["Li", "4g", 0, 0.3415, 0], ["Rh", "4h", 0, 0.1677, 0.5], ["O", "4i", 0.2468, 0, 0.7198], ["O", "8j", 0.2462, 0.1827, 0.2755]], "relaxed_in": "r²SCAN", "starting_structure": "a calculated one, made by putting other elements into a structure from the Materials Project or the Crystallography Open Database and relaxing it with the learned potential PET-OMat"}, "values": {"band_gap_eV": 0.95, "gap_type": "direct", "valence_top_at": "zone-boundary point k = (0, 1, 0)", "conduction_bottom_at": "zone-boundary point k = (0, 1, 0)", "least_direct_gap_eV": 0.95, "sizes_of_the_largest_moments_within_atomic_spheres_μB": {"Rh": 0.57, "O": 0.1}}, "ground_state": {"method": "r²SCAN", "program": "dft", "energy_above_hull_meV_per_atom": 16, "band_gap_eV": 0.0, "magnetic_order": "ferromagnetic", "kind_of_order_is_decided_in_this_method": false}, "notes_on_the_results": {"notes": ["Both edges belong to the minority spin.", "HSE06 can hold up moments and open a false gap in a compound of a 4d or 5d metal that is really a metal, as many ruthenates and molybdates are.", "The structure was relaxed as a metal's, since r²SCAN leaves it no gap.", "The remaining notes are on the crystal's structure and ground state.", "The magnetic order is undecided, since the lowest states are too close to rank with confidence.", "The ground state leaves out spin–orbit coupling, which is strong on Rh, and can change or remove the moments, and with them the order and any gap."]}, "run_times": {"this_property": ["HSE06 single point with band energies, 3 runs (12 atoms, 135 k-points, spin-polarised): from 26 s (bands at 5 k-points) to 82 s (bands at 11 k-points) on 16 vCPUs, summing to 2.6 min.", "PBEsol+U single point, 5 runs (12 atoms, 3×3×3 k-mesh, spin-polarised): 4 to 6 s each on 4 vCPUs, summing to 23 s.", "PBEsol+U search for the lowest filling of the orbitals (12 atoms, 3×3×3 k-mesh, spin-polarised, light settings): 23 s on 4 vCPUs (Intel Xeon).", "Together these used 45 vCPU-minutes."]}}